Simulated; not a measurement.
{"material": "amorphous Zr₀.₉Si₀.₁O₁.₂₂N₀.₅₂ on monolayer MoS₂", "family": "amorphous insulators on monolayer channels", "design": {"channel": "MoS2", "host": "Zr", "guest": "Si", "share": 0.1, "nitrogen": 0.3}, "what": "one periodic stack of amorphous Zr₀.₉Si₀.₁O₁.₂₂N₀.₅₂ and monolayer MoS₂, with two interfaces", "formula": "Mo12Zr36H8N22O51S24Si4", "method": "A stack is periodic, with one perfect trigonal prismatic sheet of 12 formula units between the two faces of a film of the insulator. The film was melted and quenched alone by the learned potential PET-MAD, with every mass set to 25 u, and four hydrogens on each face, which extra anions balance (two H₂O in an oxide). Restraints kept it within 21 Å, the anions apart, and each hydrogen on an anion near its face. That potential, with D3's dispersion, laid the sheet on the film and set the stack's height. Then r²SCAN+rVV10 relaxed its atoms for up to about eight steps at Γ, and r²SCAN at one other k-point lined up the sheet and the film's middle by the potentials at their atoms. The insulator's edges are medians over 6 cells of the glass alone, which PET-MAD quenched and r²SCAN relaxed. They are from PBE0 with 1/ε∞ of exact exchange, in one snapshot of PET-MAD's zero-point and 300 K vibrations. The sheet is cut from the 2H crystal, as r²SCAN+rVV10 relaxes that. Its edges are the free sheet's in HSE06, each moved as spin–orbit coupling moves r²SCAN's. The code is our DFT code, but for the crystal, the spin–orbit shifts and the glass's ε∞, which are VASP's.", "check_against_measurements": {"summary": "This method failed its check, against 20 barriers for holes by photoemission on MoS₂ and WS₂ of one or more layers. A change of insulator was 1.31 eV off (root mean square), where 0.5 was allowed and predicting no change gives 1.28. The values were 1.0 eV off, and the worst, one each of TiO₂ and ZnO, 2.5 eV. Three changes of channel on silica were 0.95 eV off, against 0.57. Six conduction edges by internal photoemission were from 0.4 eV too low to 1.4 eV too high. These figures are from before hydrogen was tethered to the anions in the melt. The channel's gap, which the barrier for electrons subtracts, is unchecked, as are the density, the permittivity and the bonds.", "properties": {}}, "caveats": ["The barriers rest on the dipoles of the film's faces, which the potential and the assumed amount of hydrogen set, and the standard errors leave that out. The potential feels no long-range field, and nothing keeps a film unpolarised. So a stack's barriers are for the film's middle, between faces whose own can differ by 2 eV. An insulator that is grown on a sheet may meet it quite differently, and its screening of the sheet's gap isn't included.", "A stack has a gap if r²SCAN gives it over 0.3 eV at its one k-point. The others are averaged in, and the mean is unsound if they are the majority.", "By our own rule, a cell is partly crystallised if its cations' strongest Bragg peak is over half a perfect crystal's. Glassy ones have 0.15 to 0.4 of it, and some lie between.", "The hybrid's gaps of these glasses can miss those of real films by about 2 eV either way. Silica's is 9.9 eV against a measured 8.9 (Afanas'ev and Stesmans, 2000).", "The quick quench leaves defects in some films, such as molecules of water, or silicon with under four anions."], "against_photoemission": "This very pair wasn't compared. In the check's ZrO₂ on monolayer MoS₂, the barrier for holes is 1.51 eV below one group's measured value. In the check's ZrO₂ on multilayer MoS₂, the barrier for holes is 0.23 eV above one group's measured value. Those two groups' measurements conflict by about 1.7 eV, once the calculated change with thickness is allowed for. Nitrogen moves the valence edge, and this design may miss by another amount.", "this_stack": {"electron_barrier_ev": 1.368, "hole_barrier_ev": 0.603, "r2scan_gap_at_one_k_point_ev": 1.695}, "mean_of_all_stacks": {"electron_barrier_ev": 1.735, "hole_barrier_ev": 0.237, "percent_with_a_gap": 100.0}, "partly_crystallised": false, "strongest_bragg_peak_of_the_cations": 0.408, "closest_pair_across_without_hydrogen": {"atoms": "S–N", "angstrom": 2.98}, "hydrogens_on_no_anion": 0, "oxygens_with_two_or_more_hydrogens": 0, "silicons_with_under_four_anions": 0, "quench_ps": 13.8, "structure_from_learned_potential": {"lattice_angstrom": [[11.0, 0.0, 0.0], [-5.5, 9.526, 0.0], [0.0, 0.0, 25.84]], "sites_fractional": [["Mo", 0.1732, 0.6779, 0.0521], ["S", 0.8405, 0.3451, 0.992], ["S", 0.8405, 0.3454, 0.1124], ["Mo", 0.3395, 0.0113, 0.0523], ["S", 0.0069, 0.6788, 0.9921], ["S", 0.0066, 0.6774, 0.1126], ["Mo", 0.1732, 0.1781, 0.0524], ["S", 0.8416, 0.8444, 0.993], ["S", 0.8395, 0.8447, 0.1129], ["Mo", 0.3403, 0.5114, 0.0522], ["S", 0.0068, 0.1779, 0.9922], ["S", 0.007, 0.1788, 0.1125], ["Mo", 0.5063, 0.8443, 0.0524], ["S", 0.1736, 0.5114, 0.992], ["S", 0.1737, 0.5117, 0.1123], ["Mo", 0.5064, 0.3444, 0.0521], ["S", 0.1718, 0.0111, 0.9927], ["S", 0.1736, 0.0122, 0.1129], ["Mo", 0.6734, 0.678, 0.0524], ["S", 0.3398, 0.3444, 0.9921], ["S", 0.3404, 0.3451, 0.1125], ["Mo", 0.8407, 0.0115, 0.0524], ["S", 0.5067, 0.6778, 0.9923], ["S", 0.5064, 0.6773, 0.1125], ["Mo", 0.6734, 0.1791, 0.0523], ["S", 0.3398, 0.8447, 0.992], ["S", 0.3391, 0.8447, 0.1121], ["Mo", 0.8402, 0.5115, 0.0521], ["S", 0.5063, 0.178, 0.9921], ["S", 0.5064, 0.1783, 0.1124], ["Mo", 0.0067, 0.8446, 0.053], ["S", 0.6735, 0.5115, 0.9921], ["S", 0.6732, 0.5111, 0.1123], ["Mo", 0.0069, 0.3446, 0.0522], ["S", 0.6735, 0.0128, 0.9929], ["S", 0.6741, 0.013, 0.1118], ["O", 0.5335, 0.371, 0.6059], ["Zr", 0.3228, 0.8679, 0.6856], ["O", 0.6343, 0.1208, 0.3738], ["Zr", 0.7553, 0.7042, 0.3769], ["O", 0.368, 0.3646, 0.4915], ["Zr", 0.7892, 0.3979, 0.7552], ["Zr", 0.9298, 0.1496, 0.7822], ["O", 0.5716, 0.3042, 0.4226], ["O", 0.0615, 0.4929, 0.5658], ["O", 0.4965, 0.452, 0.7775], ["Zr", 0.2389, 0.9829, 0.4637], ["N", 0.4641, 0.2439, 0.3088], ["O", 0.2117, 0.0698, 0.5308], ["O", 0.285, 0.4984, 0.7958], ["N", 0.1608, 0.5677, 0.3675], ["O", 0.721, 0.0273, 0.7934], ["O", 0.656, 0.277, 0.8124], ["Zr", 0.1699, 0.094, 0.8252], ["Zr", 0.4767, 0.7277, 0.6314], ["O", 0.1386, 0.1772, 0.7567], ["Zr", 0.4407, 0.4083, 0.3279], ["O", 0.2502, 0.8488, 0.5404], ["O", 0.8143, 0.5999, 0.7732], ["Zr", 0.9928, 0.7307, 0.7293], ["N", 0.4768, 0.7943, 0.5555], ["N", 0.3491, 0.5996, 0.4726], ["Zr", 0.4966, 0.0037, 0.5604], ["Zr", 0.7345, 0.5828, 0.6173], ["Zr", 0.6855, 0.9581, 0.3776], ["Zr", 0.1494, 0.234, 0.6831], ["Zr", 0.022, 0.9988, 0.3593], ["N", 0.7043, 0.8172, 0.3231], ["O", 0.2579, 0.8539, 0.4101], ["Zr", 0.0738, 0.4949, 0.6492], ["O", 0.6639, 0.4228, 0.6972], ["Si", 0.3007, 0.4323, 0.4509], ["O", 0.5321, 0.9037, 0.6722], ["N", 0.5387, 0.8614, 0.2226], ["O", 0.4176, 0.0585, 0.7264], ["O", 0.8322, 0.7082, 0.6806], ["O", 0.9216, 0.1115, 0.7042], ["O", 0.9874, 0.0746, 0.8419], ["N", 0.7124, 0.103, 0.5249], ["O", 0.8152, 0.604, 0.4461], ["Zr", 0.1537, 0.934, 0.596], ["Zr", 0.2362, 0.8336, 0.8259], ["Zr", 0.7534, 0.1004, 0.6642], ["Zr", 0.6585, 0.3142, 0.3557], ["O", 0.4798, 0.589, 0.8588], ["O", 0.6014, 0.6218, 0.4361], ["O", 0.0055, 0.1802, 0.3445], ["O", 0.1277, 0.0987, 0.6204], ["Zr", 0.3345, 0.726, 0.409], ["N", 0.7086, 0.8585, 0.8882], ["N", 0.852, 0.9224, 0.4057], ["O", 0.4618, 0.8098, 0.3454], ["Zr", 0.584, 0.8205, 0.8247], ["N", 0.7999, 0.9049, 0.5063], ["N", 0.5441, 0.5843, 0.6561], ["Zr", 0.1306, 0.5284, 0.7744], ["Zr", 0.1915, 0.2385, 0.5557], ["Zr", 0.6462, 0.5978, 0.7334], ["O", 0.4625, 0.0659, 0.4885], ["O", 0.3058, 0.296, 0.847], ["N", 0.1402, 0.0742, 0.4211], ["N", 0.987, 0.54, 0.7136], ["N", 0.2781, 0.3919, 0.6091], ["Zr", 0.8705, 0.7626, 0.5093], ["Zr", 0.6104, 0.461, 0.4802], ["Zr", 0.5699, 0.7374, 0.4966], ["O", 0.7223, 0.3568, 0.505], ["N", 0.6678, 0.6127, 0.5378], ["O", 0.4232, 0.5316, 0.2779], ["Si", 0.4278, 0.4136, 0.6372], ["O", 0.0472, 0.8139, 0.4684], ["O", 0.5611, 0.8666, 0.4388], ["O", 0.1481, 0.4131, 0.7016], ["O", 0.9221, 0.2806, 0.6309], ["O", 0.6483, 0.5059, 0.3426], ["N", 0.446, 0.8924, 0.8215], ["O", 0.9495, 0.7763, 0.5789], ["O", 0.3656, 0.288, 0.6822], ["Si", 0.8115, 0.0304, 0.5491], ["O", 0.1056, 0.8914, 0.7836], ["O", 0.1157, 0.6278, 0.8363], ["O", 0.8427, 0.1606, 0.4282], ["N", 0.692, 0.2012, 0.7167], ["N", 0.641, 0.1726, 0.6113], ["Zr", 0.5219, 0.7407, 0.2842], ["Zr", 0.6651, 0.1812, 0.4596], ["N", 0.2742, 0.6826, 0.6367], ["Zr", 0.2325, 0.6542, 0.5358], ["N", 0.2566, 0.0005, 0.8702], ["O", 0.1225, 0.618, 0.4664], ["Zr", 0.5699, 0.0898, 0.7834], ["O", 0.2257, 0.748, 0.7473], ["O", 0.1255, 0.331, 0.4491], ["Zr", 0.0101, 0.3448, 0.3849], ["O", 0.6323, 0.7554, 0.761], ["O", 0.9477, 0.3408, 0.7889], ["N", 0.87, 0.418, 0.3828], ["O", 0.1284, 0.847, 0.6679], ["O", 0.7556, 0.9669, 0.6065], ["O", 0.8368, 0.4821, 0.6073], ["O", 0.3464, 0.4232, 0.3915], ["O", 0.9638, 0.7743, 0.3598], ["Zr", 0.97, 0.0923, 0.4597], ["Zr", 0.5362, 0.2215, 0.6693], ["Zr", 0.0114, 0.6432, 0.4121], ["N", 0.9843, 0.1604, 0.5381], ["Zr", 0.8228, 0.3167, 0.5695], ["O", 0.367, 0.0183, 0.621], ["Si", 0.3871, 0.4468, 0.8197], ["H", 0.4607, 0.8365, 0.1963], ["H", 0.4267, 0.1489, 0.2913], ["H", 0.6265, 0.9432, 0.2074], ["H", 0.1665, 0.584, 0.3283], ["H", 0.3287, 0.052, 0.8983], ["H", 0.6824, 0.892, 0.9206], ["H", 0.5472, 0.5921, 0.8835], ["H", 0.8145, 0.9165, 0.8843]]}, "structure_after_r2scan": {"lattice_angstrom": [[11.0, 0.0, 0.0], [-5.5, 9.526, 0.0], [0.0, 0.0, 25.84]], "sites_fractional": [["Mo", 0.1833, 0.7044, 0.0457], ["S", 0.8501, 0.3719, 0.985], ["S", 0.8499, 0.3718, 0.1061], ["Mo", 0.3501, 0.0384, 0.0458], ["S", 0.0173, 0.7059, 0.9854], ["S", 0.0168, 0.7037, 0.1065], ["Mo", 0.1834, 0.205, 0.0462], ["S", 0.8525, 0.8716, 0.9864], ["S", 0.8499, 0.8715, 0.1069], ["Mo", 0.3498, 0.538, 0.0459], ["S", 0.0168, 0.2045, 0.9854], ["S", 0.0167, 0.2053, 0.1064], ["Mo", 0.5165, 0.8711, 0.0459], ["S", 0.1833, 0.5379, 0.9851], ["S", 0.183, 0.5378, 0.1062], ["Mo", 0.5164, 0.3717, 0.0456], ["S", 0.1825, 0.0383, 0.9859], ["S", 0.1846, 0.039, 0.1068], ["Mo", 0.6837, 0.7052, 0.046], ["S", 0.3494, 0.3712, 0.9853], ["S", 0.3504, 0.3718, 0.1064], ["Mo", 0.8507, 0.0382, 0.0461], ["S", 0.5165, 0.7044, 0.9856], ["S", 0.5164, 0.7042, 0.1062], ["Mo", 0.6833, 0.2058, 0.0457], ["S", 0.3499, 0.8713, 0.9852], ["S", 0.3497, 0.8712, 0.1061], ["Mo", 0.8502, 0.5384, 0.0456], ["S", 0.5163, 0.2051, 0.9851], ["S", 0.5168, 0.2054, 0.1061], ["Mo", 0.0176, 0.8717, 0.0468], ["S", 0.6831, 0.5388, 0.9851], ["S", 0.6834, 0.538, 0.1061], ["Mo", 0.0164, 0.3714, 0.0457], ["S", 0.6836, 0.039, 0.986], ["S", 0.6835, 0.039, 0.106], ["O", 0.5309, 0.3599, 0.6077], ["Zr", 0.3174, 0.859, 0.6881], ["O", 0.6294, 0.1119, 0.377], ["Zr", 0.7521, 0.6968, 0.3798], ["O", 0.3658, 0.3571, 0.4926], ["Zr", 0.784, 0.3888, 0.7582], ["Zr", 0.9231, 0.1392, 0.7849], ["O", 0.5689, 0.2938, 0.4257], ["O", 0.055, 0.4814, 0.5672], ["O", 0.4953, 0.4402, 0.7805], ["Zr", 0.2361, 0.9735, 0.467], ["N", 0.4585, 0.239, 0.3113], ["O", 0.2131, 0.0628, 0.5342], ["O", 0.2894, 0.4973, 0.7952], ["N", 0.1547, 0.5598, 0.3699], ["O", 0.7136, 0.0164, 0.7939], ["O", 0.6555, 0.268, 0.8161], ["Zr", 0.1706, 0.0902, 0.825], ["Zr", 0.4664, 0.7116, 0.6344], ["O", 0.1384, 0.1741, 0.7582], ["Zr", 0.4391, 0.4069, 0.3286], ["O", 0.247, 0.8397, 0.5429], ["O", 0.8093, 0.592, 0.7758], ["Zr", 0.9877, 0.7226, 0.7324], ["N", 0.469, 0.7805, 0.5584], ["N", 0.3459, 0.5913, 0.4754], ["Zr", 0.4912, 0.9905, 0.5636], ["Zr", 0.7321, 0.5707, 0.6201], ["Zr", 0.6781, 0.9477, 0.38], ["Zr", 0.1419, 0.2265, 0.6843], ["Zr", 0.0248, 0.9915, 0.3619], ["N", 0.6899, 0.7987, 0.3259], ["O", 0.2567, 0.8471, 0.4135], ["Zr", 0.0599, 0.4854, 0.6511], ["O", 0.6591, 0.4132, 0.6997], ["Si", 0.2982, 0.4252, 0.4524], ["O", 0.5248, 0.8906, 0.6733], ["N", 0.5548, 0.8714, 0.2236], ["O", 0.4113, 0.0475, 0.7293], ["O", 0.8267, 0.6972, 0.6828], ["O", 0.9172, 0.1007, 0.7071], ["O", 0.9856, 0.0653, 0.8432], ["N", 0.7075, 0.0921, 0.5278], ["O", 0.8121, 0.5924, 0.4493], ["Zr", 0.1482, 0.9255, 0.5992], ["Zr", 0.2337, 0.8247, 0.8275], ["Zr", 0.7472, 0.0881, 0.6676], ["Zr", 0.6529, 0.3045, 0.3577], ["O", 0.4787, 0.5811, 0.8606], ["O", 0.6003, 0.614, 0.4389], ["O", 0.0032, 0.1717, 0.3478], ["O", 0.1223, 0.0902, 0.6222], ["Zr", 0.3289, 0.716, 0.4112], ["N", 0.7088, 0.8563, 0.8869], ["N", 0.8486, 0.9173, 0.4059], ["O", 0.4542, 0.804, 0.3467], ["Zr", 0.5762, 0.8069, 0.8242], ["N", 0.7986, 0.8956, 0.5082], ["N", 0.5402, 0.5715, 0.658], ["Zr", 0.1267, 0.5193, 0.7765], ["Zr", 0.1889, 0.2298, 0.5566], ["Zr", 0.6407, 0.5866, 0.735], ["O", 0.4586, 0.0558, 0.4917], ["O", 0.299, 0.2917, 0.85], ["N", 0.1374, 0.0673, 0.4244], ["N", 0.9806, 0.5311, 0.7177], ["N", 0.2751, 0.3829, 0.6103], ["Zr", 0.8667, 0.7516, 0.5121], ["Zr", 0.6077, 0.4502, 0.4824], ["Zr", 0.5665, 0.726, 0.5002], ["O", 0.7186, 0.3461, 0.5081], ["N", 0.6634, 0.6035, 0.5404], ["O", 0.4162, 0.5286, 0.2788], ["Si", 0.4237, 0.4019, 0.6385], ["O", 0.0431, 0.8067, 0.4709], ["O", 0.5579, 0.857, 0.4413], ["O", 0.1387, 0.4042, 0.7029], ["O", 0.9171, 0.2674, 0.6333], ["O", 0.6441, 0.4978, 0.3459], ["N", 0.4408, 0.8793, 0.8224], ["O", 0.9461, 0.7642, 0.5815], ["O", 0.3601, 0.2761, 0.6833], ["Si", 0.8096, 0.0213, 0.5511], ["O", 0.0983, 0.8823, 0.7871], ["O", 0.1165, 0.6186, 0.8394], ["O", 0.8403, 0.1563, 0.4308], ["N", 0.6853, 0.1916, 0.7195], ["N", 0.6355, 0.1601, 0.6147], ["Zr", 0.5158, 0.7371, 0.285], ["Zr", 0.6587, 0.17, 0.462], ["N", 0.2644, 0.6704, 0.6392], ["Zr", 0.2268, 0.6432, 0.5382], ["N", 0.2752, 0.0072, 0.8667], ["O", 0.1209, 0.6118, 0.468], ["Zr", 0.5627, 0.081, 0.7868], ["O", 0.2166, 0.7393, 0.7499], ["O", 0.1231, 0.3234, 0.4505], ["Zr", 0.0052, 0.3351, 0.3862], ["O", 0.6217, 0.7446, 0.7593], ["O", 0.9449, 0.332, 0.7915], ["N", 0.8643, 0.4092, 0.3836], ["O", 0.1232, 0.8382, 0.6708], ["O", 0.7537, 0.96, 0.6085], ["O", 0.8379, 0.4703, 0.6126], ["O", 0.3456, 0.4218, 0.3927], ["O", 0.9618, 0.7675, 0.3624], ["Zr", 0.966, 0.0851, 0.4609], ["Zr", 0.5307, 0.2114, 0.6716], ["Zr", 0.0066, 0.6338, 0.4142], ["N", 0.9811, 0.1515, 0.5392], ["Zr", 0.8171, 0.3032, 0.5717], ["O", 0.3613, 0.007, 0.6239], ["Si", 0.3846, 0.4399, 0.8211], ["H", 0.4866, 0.8603, 0.195], ["H", 0.4233, 0.1468, 0.2921], ["H", 0.6486, 0.9552, 0.2138], ["H", 0.1604, 0.571, 0.3305], ["H", 0.35, 0.0637, 0.8935], ["H", 0.7092, 0.9276, 0.912], ["H", 0.5473, 0.5845, 0.8849], ["H", 0.812, 0.8898, 0.8798]]}, "definitions": "The barrier for holes is the channel's valence edge less the insulator's, and that for electrons is the insulator's conduction edge less the channel's. By our own rule, the glass's valence edge passes over one filled level for every 20 anions, which in oxides usually puts it 0.2 to 0.7 eV under the highest, and with nitrogen can put it further. Its conduction edge passes over up to as many empty levels that are spread over fewer than ten atoms.", "run_times": ["r²SCAN and HSE06 on the channel in our DFT code, 2 runs (3 to 12 atoms): 8 to 30 s each on 16 vCPUs (AMD EPYC, Intel Xeon).", "melt, quench and vibrations of the glass with PET-MAD, 6 runs (104 atoms): 946 to 2,155 s each on 4 vCPUs (AMD EPYC, Intel Xeon).", "r²SCAN relaxation of the glass in our DFT code, 6 runs (104 atoms): 159 to 1,494 s each on 16 vCPUs (AMD EPYC, Intel Xeon).", "levels of the glass in our DFT code, once with HSE06 and twice with dielectric-dependent PBE0, 6 runs (104 atoms): 212 to 431 s each on 16 vCPUs (AMD EPYC).", "melt and quench of the film with PET-MAD, 16 runs (121 atoms): 1,319 to 2,194 s each on 4 vCPUs (AMD EPYC, Intel Xeon).", "relaxation of the sheet on the film with PET-MAD and D3, 16 runs (157 atoms): 412 to 979 s each on 4 vCPUs (AMD EPYC).", "r²SCAN+rVV10 relaxation of the stack in our DFT code, 16 runs (157 atoms): 68 to 267 s each on 16 vCPUs (AMD EPYC, Intel Xeon)."]}